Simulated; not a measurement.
{"formula": "Ho2Al", "space_group": "Pnma", "property": "surface energy and work function", "of": {"face": "(1 0 0)", "terminations": ["half a plane of Ho, with Ho at 0.34 Å beneath it as cut", "half a plane of Ho, with Ho at 1.07 Å and Al at 1.20 Å beneath it as cut"]}, "method": {"name": "r²SCAN on a slab", "program": "our DFT code", "known_error": "In our r²SCAN tests, work functions were 0.2 eV too low on average and up to 0.7 (37 faces of 16 crystals), and five elements' mean surface energies within 21% of measurement; compounds' are untested."}, "notes": ["The surface stress is rough: in our test on one face of a metal, it went from 0.8 to 1.9 N/m with the mesh and the thickness.", "The cut leaves half of one plane on each side, and a face that ends in a whole plane can have very different values.", "The cut breaks 21.1 Ho–Ho (3.34 to 3.80 Å) and 17.9 Ho–Al (3.13 to 3.52 Å) bonds per nm², for the two new faces together.", "The slab's two sides differ, so its energy and stress are their means, and any pair of numbers is in the order of the terminations.", "The slab is bare and stoichiometric. A learned potential (PET-OMat) chose its cut and starting positions, from which r²SCAN relaxed it, with its middle held. A reconstruction may have been missed, and no other thickness was tried.", "The remaining notes are on the crystal's structure and ground state.", "Ho is calculated as trivalent, with its 4f electrons held in the core, so their moment and levels are left out. Its PAW file is pslibrary's, regenerated with an added f projector that was set by agreement with VASP."], "caution": "The crystal's structure or ground state is in some doubt; see the notes after the results.", "structure": {"cell": {"a": 6.509, "b": 5.059, "c": 9.363}, "sites": [["Ho", "4c", 0.026, 0.25, 0.2098], ["Ho", "4c", 0.1903, 0.25, 0.5732], ["Al", "4c", 0.2108, 0.25, 0.8969]], "relaxed_in": "r²SCAN", "starting_structure": "a calculated one from the Materials Project", "slab": {"atoms": 48, "thickness_A": 13.0, "surface_cell": {"a": 9.36, "b": 10.12, "gamma": 90.0}}}, "values": {"mean_surface_energy_J_per_m2": 1.3, "work_function_eV": [2.71, 3.05], "mean_tensile_surface_stress_averaged_over_directions_N_per_m": 1.0, "outer_atoms_move_out_from_slab_middle_A": [{"Ho": 0.02}, {"Ho": -0.15}]}, "ground_state": {"method": "r²SCAN", "program": "our DFT code", "energy_above_hull_meV_per_atom": 0, "magnetic_order_without_4f_moments": "none"}, "notes_on_the_results": {"notes": ["Another cut of this face gives 1.27 J/m², as the mean of its two sides.", "Another cut of this face gives 1.31 J/m².", "The remaining notes are on the crystal's structure and ground state.", "Learned potentials relaxed some other structures of this formula and put them higher, and DFT didn't calculate them, so one may still be lower."]}, "run_times": {"this_property": ["The learned potential PET-OMat, first guess at the structure, which DFT may not use (12 atoms): 9 s on 4 vCPUs (AMD EPYC).", "The learned potential PET-OMat, screening and relaxations of candidate slabs, 3 runs (at most 112 atoms): from 37 s (1 face) to 3.4 min (14 faces) on 16 vCPUs (AMD EPYC), summing to 4.8 min.", "Our DFT code, r²SCAN relaxation in a fixed cell, 7 runs (cell with vacuum): from 35 s (24 atoms, 32 k-points, 5 steps) to 1.9 min (48 atoms, 16 k-points, 5 steps) on 16 vCPUs (AMD EPYC), summing to 8.0 min.", "Our DFT code, r²SCAN single point, 11 runs: from 13 s (12 atoms, 693 k-points) to 2.4 min (48 atoms, 36 k-points, cell with vacuum) on 16 vCPUs (AMD EPYC), summing to 7.9 min.", "Together these used 5.5 vCPU-hours.", "These runs were for 7 cuts of its faces together."]}}